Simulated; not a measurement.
{"formula": "CsSrCl3", "space_group": "Pm-3m", "property": "Seebeck coefficient against doping and temperature", "of": {"carriers": "electrons"}, "method": {"name": "Boltzmann equation at a constant relaxation time, on HSE06's bands with spin–orbit coupling, as our own script fitted them to its levels and r²SCAN's", "program": "The DFT code and BoltzTraP2 26.3.1", "known_error": "In our only tests with gaps over 1 eV in r²SCAN, on three oxides and TiCoSb, whose gaps reach 2.2 eV, it fell short of all 14 measured coefficients, typically by a third."}, "notes": ["BoltzTraP2 interpolated the bands from 65 k-points that symmetry leaves distinct, and misses further points near the edges by about 2 meV.", "Each mass is that of one parabolic band with as many electrons and the same conductivity or Seebeck coefficient.", "While one sign of carrier conducts, the coefficient depends on how the relaxation time changes with energy, and not on its length. The second set of values has scattering in proportion to the density of states, which in doped crystals missed measurements by more, nearly always falling short, and sometimes had the wrong sign.", "The highest power factor is sought among the dopings of 10¹⁷ to 10²¹ per cm³ that give the coefficient the carriers' own sign, and leave the Fermi level within 0.5 eV of the gap.", "Doping only moves the Fermi level in the static crystal's bands, which is crude at 10²¹ per cm³. Phonon drag and polarons are left out, and whether the crystal can be so doped or so heated isn't calculated.", "The remaining notes are on the crystal's structure and ground state.", "The gap of a halide in r²SCAN+rVV10 is typically 25 to 35% too narrow, by our tests."], "caution": "Some of these results are doubtful; see the notes after them.", "structure": {"cell": {"a": 5.624}, "sites": [["Cs", "1a", 0, 0, 0], ["Sr", "1b", 0.5, 0.5, 0.5], ["Cl", "3c", 0, 0.5, 0.5]], "relaxed_in": "r²SCAN+rVV10", "starting_structure": "a calculated one from the Materials Cloud three-dimensional crystals database, as copied in the data set Massive Atomic Diversity"}, "values": {"net_doping_per_cm3": [1e+18, 1e+19, 1e+20, 1e+21], "seebeck_coefficient_microvolt_per_K": {"300 K": [-380, -192, -58, null], "600 K": [-471, -276, -108, null], "900 K": [-524, -328, -148, null]}, "seebeck_coefficient_with_scattering_by_density_of_states_microvolt_per_K": {"300 K": [-331, -150, -37, null], "600 K": [-422, -230, -74, null], "900 K": [-474, -279, -106, null]}, "conductivity_over_relaxation_time_1e18_per_ohm_m_s": {"300 K": [0.067, 0.66, 6.3, null], "600 K": [0.065, 0.65, 6.2, null], "900 K": [0.063, 0.63, 6.1, null]}, "fermi_level_above_the_conduction_band_bottom_eV": {"300 K": [-0.05, 0.02, 0.18, null], "600 K": [-0.15, -0.02, 0.17, null], "900 K": [-0.28, -0.09, 0.15, null]}, "conductivity_mass_in_electron_masses": {"300 K": [0.42, 0.42, 0.44, null], "600 K": [0.43, 0.44, 0.45, null], "900 K": [0.45, 0.45, 0.46, null]}, "seebeck_mass_in_electron_masses": {"300 K": [0.41, 0.42, 0.42, null], "600 K": [0.42, 0.42, 0.42, null], "900 K": [0.42, 0.42, 0.43, null]}, "highest_power_factor_over_relaxation_time_1e10_W_per_m_K2_s": {"300 K": 2.7, "600 K": 7.4, "900 K": 13}, "doping_at_that_power_factor_per_cm3": {"300 K": 2e+19, "600 K": 7e+19, "900 K": 1e+20}, "seebeck_coefficient_at_that_power_factor_microvolt_per_K": {"300 K": -130, "600 K": -134, "900 K": -135}, "gap_of_these_bands_eV": 6.39}, "ground_state": {"method": "r²SCAN+rVV10", "program": "dft", "energy_above_hull_meV_per_atom": 36, "magnetic_order": "none"}, "notes_on_the_results": {"notes": ["The bands are r²SCAN's, corrected by a fit to HSE06's own levels at 54 k-points. Near the edges the fit misses a point that is left out of it by about 1 meV, on average.", "The bands have a gap of 6.39 eV, against a gap of 5.81 eV in r²SCAN with spin–orbit coupling.", "Within 0.3 eV of their bottom, the conduction bands have minima at Γ (one valley).", "A null Seebeck coefficient at one doping is where the Fermi level would lie over 0.5 eV beyond the gap, which wasn't calculated.", "The remaining notes are on the crystal's structure and ground state.", "Another structure of this formula, one from the Materials Project in space group Pnma, lies 17 meV per atom below the crystal."]}, "run_times": {"this_property": ["r²SCAN single point, 2 runs (5 atoms): 6 s (54 k-points) and 7 s (256 k-points) on 4 vCPUs (AMD EPYC).", "r²SCAN single point with band energies, 2 runs (5 atoms, 54 k-points): 6 s (bands at 10 k-points) and 9 s (bands at 36 k-points) on 4 vCPUs (AMD EPYC).", "r²SCAN+SOC single point with band energies, 4 runs (5 atoms, 54 k-points): from 10 s (bands at 4 k-points) to 18 s (bands at 19 k-points) on 4 vCPUs (Intel Xeon), summing to 52 s.", "r²SCAN+SOC single point with band energies (5 atoms, 54 k-points, bands at 78 k-points): 9 s on 16 vCPUs (AMD EPYC).", "Gaussian-process model of a hybrid's correction to the bands, 3 runs: 1 to 2 s each on 4 vCPUs (AMD EPYC), summing to 4 s.", "HSE06+SOC single point with band energies, 2 runs (5 atoms, 32 k-points, light settings): 63 s (bands at 28 k-points) and 80 s (bands at 20 k-points) on 16 vCPUs.", "BoltzTraP2, band interpolation and Boltzmann transport (5 atoms, 13 bands, 65 irreducible k-points): 6 s on 4 vCPUs (AMD EPYC).", "BoltzTraP2, band interpolation and search for valleys (5 atoms, 13 bands, 65 irreducible k-points): 2 s on 4 vCPUs (AMD EPYC).", "Together these used 47 vCPU-minutes."]}}